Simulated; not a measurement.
{"title": "Co-reactant's ligand exchange, on α-cristobalite SiO₂(101) with 4.9 single silanols per nm²: first AlBr₃ monomer binds at O–H and loses Br as HBr; and in this step H₂O replaces the grafted group's Br with OH, releasing HBr", "sort": "co-reactant's ligand exchange", "process": "Steps of this sort occur in a co-reactant's half-cycle of atomic layer deposition. These molecules and this surface are one of many combinations that were calculated for comparison, and need not be a working process.", "equation": "O–AlBr₂* + H₂O → O–AlBr(OH)* + HBr", "notation": "A star marks what is bound to the surface. The atoms before a grafted atom count the surface's hydrogens that its ligands have taken, and it may be bonded to more.", "surface": "α-cristobalite SiO₂(101) with 4.9 single silanols per nm², carrying the product of O–H* + AlBr₃ → O–AlBr₂* + HBr. Its Al atom is bonded to one O and one OH of the face's own", "molecules": ["AlBr₃, aluminium tribromide", "H₂O, water", "HBr, hydrogen bromide"], "series": [{"series": "on several surfaces: first AlBr₃ monomer binds at X–H and loses Br as HBr; and in this step H₂O replaces the grafted group's Br with OH, releasing HBr", "what_changes": "the surface", "here": "α-cristobalite SiO₂(101) with 4.9 single silanols per nm²"}, {"series": "on α-cristobalite SiO₂(101) with 4.9 single silanols per nm²: first MBr₃ binds at O–H and loses Br as HBr; and in this step H₂O replaces the grafted group's Br with OH, releasing HBr", "what_changes": "the central atom M", "here": "Al"}, {"series": "on α-cristobalite SiO₂(101) with 4.9 single silanols per nm²: first AlL₃ binds at O–H and loses L as HL; and in this step H₂O replaces the grafted group's L with OH, releasing HL", "what_changes": "the ligand L", "here": "Br"}, {"series": "on α-cristobalite SiO₂(101) with 4.9 single silanols per nm²: first AlBr₃ monomer binds at O–H and loses Br as HBr; and in this step HY replaces the grafted group's Br with Y, releasing HBr", "what_changes": "the molecule HY", "here": "H₂O"}, {"series": "on α-cristobalite SiO₂(101) with 4.9 single silanols per nm²: first AlBr₃ monomer binds at O–H and loses Br as HBr; and in this step H₂O replaces the grafted group's Br with OH, releasing HBr, with or without a helper, whose own adsorption counts in energies from the gas", "what_changes": "the helping molecule", "here": "none"}], "method": {"slab": "The slab was cut from the bulk crystal, with two sheets of tetrahedra. Its lowest layers are held at the bulk's places, and their cut bonds are capped with H. Its top was annealed with the learned potential PET-MAD-S 1.6, and r²SCAN+rVV10 then chose among several forms. The cell has r²SCAN+rVV10's own lattice constants. For this record DFT relaxed all but the 40 held atoms of the slab's 114 (AlSi₃₂H₁₅O₆₄Br₂), in a periodic cell of 12.86 by 12.86 Å at 99° (1.63 nm²) that is 25 Å high. Any DFT that went into making the slab beforehand, as for its lattice constants, was done in our DFT code, another plane-wave PAW code.", "dft": "Plane-wave PAW DFT in VASP 6.6.1, with a cutoff of 500 eV, the Γ point alone, Gaussian smearing of 0.01 eV and a dipole correction. Each gas is one molecule in a box, at the same cutoff. The PAW datasets are VASP's Al, Br_GW, H_GW, O_GW_new and Si, whose projectors are applied in real space on slabs. Structures were converged on r²SCAN+rVV10's own forces, to 0.03 eV/Å unless a doubt says otherwise, by our optimiser, in which a learned potential only chooses the next point. Each energy is then a single point from a fresh start, with its total moment held at a whole number. Where a closed shell on a slab had orbitals that polarise easily, or a narrow gap, a start with opposed moments was tried too, and a triplet if that won, if the gap was narrow or, in r²SCAN+rVV10, if one atom had filled and empty levels close together. A molecule with a small gap was tried at other total moments. Other methods began from r²SCAN+rVV10's moments, and on a slab kept an open shell's total. The lowest state is given, and that search can miss a lower one. The values in HSE06-D3(BJ), rev-vdW-DF2 and RPBE are such single points on r²SCAN+rVV10's structures, and not those methods' own minima or saddles. RPBE has no dispersion term, so can put a state that dispersion binds, as it does a large adsorbed molecule, far too high. Short launches in RPBE start each run, seed its spins, and print the charges of r²SCAN+rVV10's orbitals, which they then hold still. Their energies and forces, of which VASP can warn, aren't used.", "search": "Paths were searched with the potential PET-MAD (PET-MAD-S 1.6, learned from r²SCAN without spin), with D3(BJ) added. From 6 choices of reacting atoms it relaxed 204 poses with the bonds half made, tried to climb from 33 of them to saddles, and drove the bonds from 20 other starts, and found 13 paths, repeats included. The choices were of these sorts: at the grafted Al, with the molecule's hydrogen going straight to the Br; at the grafted Al, with the molecule's proton passed on by an OH bonded to one Si; at the grafted Al, with the molecule's proton passed on by an OH bonded to one Al and one Si. A second learned potential made 155 further searches for saddles and relaxed 200 poses of the adsorbed gas. 6 of the lowest paths were then tried in DFT. The record gives one that runs downhill from the gas if there is one, and otherwise the lowest, preferring those without side reactions. Each saddle has a negative curvature in DFT, and was followed down on both sides. A lower path, or another reaction altogether, may exist. Any barrier between the gas and the path's start wasn't searched for in DFT.", "clusters": "A value “on a cluster” is the slab's in HSE06-D3(BJ), plus the named method's less HSE06-D3(BJ)'s on H7AlBr2O3Si, which is cut from each structure around the reacting atoms, with H on its 4 cut bonds. A gas is its own cluster. Those runs are PySCF's, all-electron and scalar-relativistic (X2C), with density fitting and no counterpoise correction. The functionals are in x2c-TZVPPall with added diffuse functions, and the VV10 and rVV10 terms are evaluated on densities that were converged without them. CCSD(T) is on restricted Hartree–Fock orbitals in x2c-TZVPPall, with a frozen core, and without the empty natural orbitals that MP2 and HSE06 hardly fill. MP2 adds those orbitals and the step to x2c-QZVPPall with diffuse functions, without extrapolating. Whatever the cluster leaves out, such as most of a molecule's binding by dispersion, stays the hybrid's. As a test of the cut, the change from r²SCAN+rVV10 to HSE06-D3(BJ) in the reaction energy differs by 0.01 eV between cluster and slab, or 2% of that value. In six other cases, ωB97M-V's values on a cluster lay a mean 0.07 eV (6%) from its values on the whole slab in our DFT code, mostly binding more, and 0.19 eV (25%) for one adsorption.", "zero_point_terms": "They are harmonic, from the vibrations of 9 atoms at and around the reacting bonds, with all the others held. Each is for r²SCAN+rVV10's own states, and needn't suit a method whose value is between others. DFT's are from central differences of 0.03 Å, which soften the turning of an X–H, so that a free H₂'s or HF's reads up to about 200i cm⁻¹. "}, "known_errors": ["This sort of step missed our check against measurements. Against 4 measured apparent activation energies, of silanes with silica's OH and of water with Al–CH₃, with zero-point terms added, r²SCAN+rVV10 was off by 0.27 eV on average (31% of their mean size), and too low in 2. On the same structures the error was 0.26 eV (30%) in HSE06-D3(BJ), 0.28 eV (33%) in rev-vdW-DF2, 0.48 eV (56%) in RPBE. Of 5 differences over 0.3 eV between those cases, r²SCAN+rVV10 had the right sign in 3, and was off by 0.45 eV (55%) on average. One reference was measured in supercritical CO₂, and one is our slope through two measured rates. No barrier of a metal precursor, or on a nitride, was checked. As a rough test of energies, one molecule's ligand exchanges in r²SCAN+rVV10 released this share of a whole cycle's measured heat, which includes the film's condensation: 72% for Al₂O₃. These checks, and any counts of repeated searches, are from calculations in our DFT code, another code. On our DFT code's structures for 81 cases, VASP's barriers and energies differed from that code's by a mean 0.016 eV in r²SCAN+rVV10 (1.4% of their mean size), by 0.009 eV or less in HSE06-D3(BJ) and RPBE (under 1%), and by 0.031 eV in rev-vdW-DF2 (3%). In the 38 quickest of 64 cases that were repeated whole, r²SCAN+rVV10's values differed by a median 0.013 eV (1%). But three of those searches ended with another path or site, and had values up to fourfold, or 1.5 eV, apart.", "In 97 random steps of this kind, searched with one potential, a second search with twice the tries found a path more than 0.1 eV lower, or one with no barrier, in 16, where barriers averaged 0.9 eV. Three slower ones hadn't ended, and neither search can find a mechanism that wasn't among its routes.", "In our DFT code, a finer k-mesh moved barriers and reaction energies by under 0.01 eV on average (under 1%), and by 0.17 eV at most.", "Energies are electronic ones, extrapolated to no smearing, with no zero-point, thermal or entropy terms and no spin–orbit coupling. They hold for this slab and coverage, and the slab's size wasn't varied for this case."], "doubts": ["Some of these results are doubtful; see the notes after them."], "reacting_bonds": {"site_and_mechanism": "at the grafted Al, with the molecule's hydrogen going straight to the Br", "bonds_to_form": ["H116–Br114", "Al112–O115"], "bonds_to_break": ["O115–H116"], "bonds_free_to_break_or_stay": ["Al112–Br114"]}, "outcome": "One saddle was found on the path. After that the atoms had to be dragged into the product's bonding, and fell out of it when they were let go, so the path's end is no minimum. The path's end lies 0.32 eV above the saddle, so the whole step needs more than its barrier. The path's largest rise is from the adsorbed complex to the products apart.", "values": [{"quantity": "barrier, for a part of the step", "definition": "The energy of the saddle less that of the adsorbed complex. The path itself starts 0.54 eV above the latter, and no barrier between those two was calculated.", "eV": {"r²SCAN+rVV10": 1.14, "CCSD(T) on a cluster": 1.25, "HSE06-D3(BJ)": 1.22, "rev-vdW-DF2": 1.13, "RPBE": 1.36, "ωB97M-V on a cluster": 1.2}, "agreement": "The slab's 3 methods with dispersion span 0.09 eV, or 8% of r²SCAN+rVV10's value.", "zero_point_term_to_add_eV": {"r²SCAN+rVV10": -0.03}}, {"quantity": "saddle's energy from the gas, for a part of the step", "definition": "The energy of the saddle less that of the reactants apart. It's negative where the saddle lies below the gas's level.", "eV": {"r²SCAN+rVV10": 0.04, "CCSD(T) on a cluster": 0.24, "HSE06-D3(BJ)": 0.15, "rev-vdW-DF2": 0.14, "RPBE": 0.56, "ωB97M-V on a cluster": 0.16}, "agreement": "The slab's 3 methods with dispersion agree on the sign, and span 0.11 eV. RPBE, without dispersion, has the same sign as r²SCAN+rVV10.", "zero_point_term_to_add_eV": {"r²SCAN+rVV10": 0.08}}, {"quantity": "largest rise", "definition": "Each method's own largest rise from one state to a later one, between the reactants and the products, among the states that it calculated. In r²SCAN+rVV10 it's from the adsorbed complex to the products apart.", "eV": {"r²SCAN+rVV10": 1.65, "CCSD(T) on a cluster": 1.58, "HSE06-D3(BJ)": 1.71, "rev-vdW-DF2": 1.55, "RPBE": 1.36, "ωB97M-V on a cluster": 1.61}, "agreement": "The slab's 3 methods with dispersion span 0.16 eV, or 10% of r²SCAN+rVV10's value.", "zero_point_term_to_add_eV": {"r²SCAN+rVV10": -0.17}}, {"quantity": "adsorption energy", "definition": "The energy of the adsorbed complex less that of the reactants apart. It's negative where the gas binds. The value includes a change of the surface's own, in which O105–Al112 parted. Only places near the reacting sites were searched.", "eV": {"r²SCAN+rVV10": -1.1, "CCSD(T) on a cluster": -1.02, "HSE06-D3(BJ)": -1.06, "rev-vdW-DF2": -0.99, "RPBE": -0.8, "ωB97M-V on a cluster": -1.05}, "agreement": "The slab's 3 methods with dispersion agree on the sign, and span 0.11 eV, or 10% of r²SCAN+rVV10's value. RPBE, without dispersion, has the same sign as r²SCAN+rVV10.", "zero_point_term_to_add_eV": {"r²SCAN+rVV10": 0.11}}, {"quantity": "reaction energy", "definition": "The energy of the products apart less that of the reactants apart. It's negative where the step releases energy. The surface after was relaxed from this path's end, and may not be in its lowest form.", "eV": {"r²SCAN+rVV10": 0.55, "CCSD(T) on a cluster": 0.56, "HSE06-D3(BJ)": 0.65, "rev-vdW-DF2": 0.56, "RPBE": 0.46, "ωB97M-V on a cluster": 0.57}, "agreement": "The slab's 3 methods with dispersion agree on the sign, and span 0.10 eV, or 18% of r²SCAN+rVV10's value. RPBE, without dispersion, has the same sign as r²SCAN+rVV10.", "zero_point_term_to_add_eV": {"r²SCAN+rVV10": -0.06}}, {"quantity": "reaction energy to the lowest product found", "definition": "The same equation's energy, to the lowest product of a separate search over sites and conformers, which a learned potential proposed and DFT relaxed. No path to that product was calculated. This case's series take this value. Its route or site, before it relaxed: at the grafted Al, with the molecule's hydrogen going straight to the Br. In it Al112 is bonded to O98, O115, O105 and Br113; O115 is bonded to H117 and Al112.", "eV": {"r²SCAN+rVV10": 0.07, "HSE06-D3(BJ)": 0.2, "rev-vdW-DF2": 0.08, "RPBE": 0.03}, "agreement": "The slab's 3 methods with dispersion agree on the sign, and span 0.13 eV."}], "notes": ["Where two minima follow each other on the path, the saddle between them wasn't located. They can differ in conformation or in bonding.", "No rate is given, since the barrier or the vibrations that were calculated don't support one.", "HSE06-D3(BJ)'s exact exchange is on VASP's coarser grid (PRECFOCK = Fast). "], "states": {"about": "All of these are r²SCAN+rVV10's, unless a key names another method. An atom's number is its place in the cell, and a bonded neighbour is any atom within about 1.3 times the sum of the covalent radii, which at a saddle can be a mere contact. Energies count from the surface before the step, with any arriving gas far away. An imaginary wavenumber is from DFT's curvature along a direction that the optimiser's model gave, so its size is roughly a lower limit. Stiff vibrations are the harmonic ones above 1300 cm⁻¹, of the atoms around the reacting bonds alone. A slab's gap and edges are those of the whole thin slab at its k-points, surface states and underside included, so they aren't the material's own. Where a molecule has no bound empty level, its LUMO is a state of its box. The dipole is the whole cell's, and is positive where its positive end is on top. Bader's charges are from VASP's smooth valence density, in basins that critic2 found, and in tests lay up to 0.23 e from those of our DFT code (about 6% of Si's, and 10% of H's). ", "in_order": [{"state": "the surface before the step", "is": "a minimum", "lengths_Å": {"Al112–Br114": 2.28}, "stiff_vibrations_per_cm": [3401], "bonded_neighbours_Å": {"Al112": "O98 1.71, O105 1.91, Br114 2.28, Br113 2.28", "Br114": "Al112 2.28"}, "bader_charges_e": {"Al112": 2.41, "Br114": -0.76}, "gap_eV": {"r²SCAN+rVV10": 5.88, "HSE06-D3(BJ)": 6.64}, "band_edges_from_the_vacuum_eV": {"r²SCAN+rVV10": {"highest_filled": -7.83, "lowest_empty": -1.95}, "HSE06-D3(BJ)": {"highest_filled": -8.39, "lowest_empty": -1.75}}, "dipole_e_Å": -0.42}, {"state": "the arriving gas", "is": "a molecule of H₂O", "lengths_Å": {"O115–H116": 0.96}, "stiff_vibrations_per_cm": [1629, 3778, 3882], "bonded_neighbours_Å": {"O115": "H116 0.96, H117 0.96", "H116": "O115 0.96"}, "bader_charges_e": {"O115": -1.25, "H116": 0.62}, "homo_lumo_gap_eV": {"r²SCAN+rVV10": 7.19, "HSE06-D3(BJ)": 7.95}}, {"state": "the adsorbed complex", "is": "a minimum off the path, the lowest that was found with the gas whole, which may lie at another site", "energy_eV": -1.1, "lengths_Å": {"O115–H116": 0.99, "O115–Al112": 1.85, "H117–O105": 1.72}, "stiff_vibrations_per_cm": [1647, 3198, 3244, 3745], "bonded_neighbours_Å": {"O105": "H102 0.97, Si81 1.64", "Al112": "O98 1.70, O115 1.85, Br113 2.25, Br114 2.31", "O115": "H116 0.99, H117 0.99, Al112 1.85", "H116": "O115 0.99", "H117": "O115 0.99"}, "bader_charges_e": {"O105": -1.49, "Al112": 2.4, "O115": -1.41, "H116": 0.69, "H117": 0.69, "sum over the atoms from the gas": -0.03}, "gap_eV": {"r²SCAN+rVV10": 5.59, "HSE06-D3(BJ)": 6.32}, "dipole_e_Å": -0.35, "other_bonds_since_the_reactants": "O105–Al112 parted"}, {"state": "the path's start", "is": "a minimum", "energy_eV": -0.56, "lengths_Å": {"H116–Br114": 2.73, "Al112–O115": 2.03, "O115–H116": 0.97, "Al112–Br114": 2.35}}, {"state": "the saddle", "is": "a saddle", "energy_eV": 0.04, "lengths_Å": {"H116–Br114": 2.01, "Al112–O115": 1.85, "O115–H116": 1.03, "Al112–Br114": 3.23}, "angles_deg": {"O115–H116–Br114": 144, "Al112–Br114–H116": 45, "H116–O115–Al112": 103, "Br114–Al112–O115": 63}, "stiff_vibrations_per_cm": [1598, 2662, 3461, 3576], "bonded_neighbours_Å": {"Al112": "O98 1.71, O115 1.85, O105 1.90, Br113 2.28", "Br114": "none", "O115": "H117 0.98, H116 1.03, Al112 1.85", "H116": "O115 1.03"}, "bader_charges_e": {"Al112": 2.45, "Br114": -0.7, "O115": -1.39, "H116": 0.65}, "gap_eV": {"r²SCAN+rVV10": 4.89, "HSE06-D3(BJ)": 5.56}, "dipole_e_Å": -0.4}, {"state": "intermediate 1", "is": "a minimum", "energy_eV": -0.22, "lengths_Å": {"H116–Br114": 1.84, "Al112–O115": 1.77, "O115–H116": 1.09, "Al112–Br114": 4.17}}, {"state": "the path's end", "is": "no minimum, but the point to which the atoms were dragged", "energy_eV": 0.36, "lengths_Å": {"H116–Br114": 1.43, "Al112–O115": 1.7, "O115–H116": 2.43, "Al112–Br114": 5.02}}, {"state": "the surface after the step", "is": "a minimum", "lengths_Å": {"Al112–O115": 1.69}, "stiff_vibrations_per_cm": [3516, 3775], "bonded_neighbours_Å": {"Al112": "O115 1.69, O98 1.72, O105 1.94, Br113 2.30", "O115": "H117 0.96, Al112 1.69"}, "bader_charges_e": {"Al112": 2.45, "O115": -1.46}, "gap_eV": {"r²SCAN+rVV10": 5.49, "HSE06-D3(BJ)": 6.36}, "band_edges_from_the_vacuum_eV": {"r²SCAN+rVV10": {"highest_filled": -7.46, "lowest_empty": -1.97}, "HSE06-D3(BJ)": {"highest_filled": -8.17, "lowest_empty": -1.81}}, "dipole_e_Å": -0.43}, {"state": "the leaving gas", "is": "a molecule of HBr", "lengths_Å": {"H116–Br114": 1.42}, "stiff_vibrations_per_cm": [2649], "bonded_neighbours_Å": {"Br114": "H116 1.42", "H116": "Br114 1.42"}, "bader_charges_e": {"Br114": -0.13, "H116": 0.13}, "homo_lumo_gap_eV": {"r²SCAN+rVV10": 6.78, "HSE06-D3(BJ)": 7.31}}]}, "structures": {"about": "Positions in Å of the reacting groups and the atoms that hold them, with the vacuum along +z. The slab is periodic in its plane, so two bonded atoms may be printed a cell apart. The minima and saddles are r²SCAN+rVV10's.", "the path's start": "O98 1.70 11.26 13.81; O105 4.56 11.40 14.07; Al112 2.81 11.45 15.12; Br113 3.48 9.56 16.29; Br114 3.43 13.58 15.92; O115 1.14 11.63 16.26; H116 1.13 12.43 16.81; H117 0.40 11.67 15.64", "the saddle": "O98 1.67 11.22 13.78; O105 4.56 11.37 14.09; Al112 2.88 11.37 14.99; Br113 3.30 9.61 16.36; Br114 4.22 14.27 15.52; O115 1.93 12.56 16.05; H116 2.62 13.29 16.25; H117 1.27 13.01 15.49", "the surface after the step": "O98 1.68 11.19 13.81; O105 4.64 11.35 14.07; Al112 2.93 11.41 14.97; Br113 3.23 9.51 16.25; O115 2.94 12.92 15.73; H117 2.35 13.57 15.33"}, "notes_on_the_results": {"doubts": ["The path's start lies 0.54 eV above the adsorbed complex. No path up to it was converged, so a higher saddle may lie there. Or a much easier way may start from that complex.", "Another proposed path, which might be lower, came to nothing in DFT. The path has a hump, at which no saddle was found."]}, "run_times": ["search for the lowest product with the learned potential PET-MAD and D3(BJ), 2 runs (116 to 117 atoms): 418 to 669 s each on 16 vCPUs (AMD EPYC).", "first guesses at the step's saddles with the learned potential PET-MAD and D3(BJ), 2 runs (116 to 117 atoms): 347 to 636 s each on 16 vCPUs (AMD EPYC).", "relaxations with a learned potential, and not DFT, 3 runs (114 to 117 atoms): 34 to 56 s each on one shared H100.", "checks of the proposed structures with the learned potential PET-MAD and D3(BJ), 3 runs (116 to 117 atoms): 32 to 239 s each on 8 vCPUs (AMD EPYC, Intel Xeon).", "search for the step's paths with the learned potential PET-MAD and D3(BJ) (117 atoms): 6,353 s on 16 vCPUs (AMD EPYC).", "searches for saddles and their ends with a learned potential, and not DFT, 3 runs (117 atoms): 14 to 530 s each on one shared H100.", "single points of a molecule or a capped cluster in HSE06-D3(BJ), ωB97M-V, r²SCAN+rVV10, in a triple-zeta basis, in PySCF, 6 runs (2 to 14 atoms): 7 to 101 s each on 8 vCPUs (AMD EPYC, Intel Xeon).", "CCSD(T) of a molecule or a capped cluster in a triple-zeta basis, with MP2 in a quadruple-zeta one, in PySCF, 4 runs (11 to 14 atoms): 134 to 503 s each on 16 vCPUs (AMD EPYC, Intel Xeon).", "CCSD(T) of a molecule or a capped cluster in a triple-zeta basis, with MP2 in a quadruple-zeta one, in PySCF, 2 runs (2 to 3 atoms): 8 to 9 s each on 8 vCPUs (AMD EPYC, Intel Xeon)."]}